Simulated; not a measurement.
{"formula": "NaPtO3", "space_group": "R-3", "property": "electric field gradients and quadrupole couplings", "method": {"name": "r²SCAN", "program": "dft", "known_error": "In our tests on 74 crystals, none a known magnet or with a U, 83 quadrupole couplings lay typically 10% from the measured ones, but small ones can be far off, and in four salts with nearly degenerate d orbitals Fe's Mössbauer splittings were mostly 1.6 to 3 times too large."}, "notes": ["The gradients are for atoms at rest. Vzz is the tensor's principal value of largest size. A coupling is the size of eQVzz/h, for the isotope's tabulated quadrupole moment Q (Stone, IAEA, INDC(NDS)-0833, 2021).", "Spin–orbit coupling is left out, which can move the gradients at and beside Pt. In our tests it moved some heavy elements' by next to nothing, and Bi's in Bi₂Se₃ by over half.", "The gradients are those of the magnetic state, whose order, uneven filling of the orbitals or slight distortion can give a site a gradient or an asymmetry that the structure's symmetry forbids. Where it makes a site's atoms differ, the largest is given. An NQR line leaves out the hyperfine field of that order, which would split it.", "The remaining notes are on the crystal's structure and ground state.", "Without a U, r²SCAN can turn an insulating oxide or halide with moments into a metal.", "The magnetic orders were compared without spin–orbit coupling, which is strong on Pt, and can change which is lowest.", "r²SCAN can give a metal moments that are too large, or that the real one lacks, and can choose the wrong order."], "caution": "Some of these results are doubtful; see the notes after them.", "values": {"sites": {"Na": {"Vzz_1e21_V_per_m2": -0.04, "asymmetry": 0.0, "Vzz_axis": "along c", "isotope": "23Na", "quadrupole_coupling_size_MHz": 0.103, "highest_NQR_line_MHz": 0.051}, "Pt": {"Vzz_1e21_V_per_m2": null}, "O": {"Vzz_1e21_V_per_m2": -10.7, "asymmetry": 0.66, "isotope": "17O", "quadrupole_coupling_size_MHz": 6.6, "highest_NQR_line_MHz": 1.85}}}, "structure": {"cell": {"a": 5.276, "c": 15.624}, "sites": [["Na", "6c", 0, 0, 0.1415], ["Pt", "6c", 0, 0, 0.3361], ["O", "18f", 0.0078, 0.3809, 0.9304]], "relaxed_in": "r²SCAN", "starting_structure": "a calculated one from the Open Quantum Materials Database"}, "ground_state": {"method": "r²SCAN", "program": "dft", "energy_above_hull_meV_per_atom": 40, "magnetic_order": "ferromagnetic", "kind_of_order_is_decided_in_this_method": false}, "notes_on_the_results": {"notes": ["In 10²¹ V/m², Vzz comes out as −8.64 (asymmetry 0.00) at Pt. That isn't given as a value, since it's what is left of large parts that cancel, on which our codes have disagreed.", "At O, a coarser mesh of k-points may change the gradient by up to a quarter, or by 0.04 × 10²¹ V/m² where it is small.", "The remaining notes are on the crystal's structure and ground state.", "The magnetic order is undecided, since the lowest states are too close to rank with confidence.", "The Pt ions lie on a symmetry axis and, by a rough count from the net moment, may have their d level partly filled, and no run started from a Jahn–Teller distortion that alternates from ion to ion. So r²SCAN could have missed a gap that needs such a distortion, or an order of the orbitals or charges.", "Spin–orbit coupling takes the ground state's density of states at the Fermi level from 0.08 to 0.29 per eV per atom."]}, "run_times": {"this_property": ["r²SCAN single point with electric field gradients, 2 runs (10 atoms, spin-polarised): 27 s (1,600 k-points) and 1.8 min (3,584 k-points) on 16 vCPUs."]}}